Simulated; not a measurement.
{"formula": "La5Ru2Au", "space_group": "I4/mcm", "property": "optical response and colour of a metal", "method": {"name": "r²SCAN", "program": "dft", "known_error": "In our tests on 21 metals, its reflectance near 633 nm missed the measured one by 4 percentage points in the median, but by 19 to 28 in copper, TiN and AuAl₂, and in an earlier test by 38 in VN."}, "notes": ["The spectrum is that of independent particles, without local fields or spin–orbit coupling. The free electrons' damping isn't calculated, but taken as 0.1 eV. The transitions between bands are smeared by 0.1 eV, and their lifetimes, which would smooth peaks and dips, are left out.", "A reflectance is a flat surface's at normal incidence, and the colour is that of its mirror reflection in daylight. They and ε are means over polarisations. The film is free-standing and has that mean ε, and the sunlight is AM1.5G. The sphere is far smaller than the wavelength, and a value for a range is a mean over photon energy.", "r²SCAN misplaces the f levels of La, so the transitions from or to them are unreliable.", "The lowest plasmon is taken as the first energy at which ε₁ rises through zero with an ε₂ under 2, or under 5 if that zero is sharp. The strongest peak of energy loss can lie far higher. Over 8 eV ε₁ often grazes zero, so the plasmon can be many eV wide, and another zero could have counted. Its energy hasn't been tested against measurement."], "structure": {"cell": {"a": 7.893, "c": 14.145}, "sites": [["La", "4c", 0, 0, 0], ["La", "16l", 0.1659, 0.6659, 0.1324], ["Ru", "8h", 0.3582, 0.8582, 0], ["Au", "4a", 0, 0, 0.25]], "relaxed_in": "r²SCAN", "starting_structure": "a calculated one from the Alexandria database"}, "values": {"unscreened_plasma_energy_of_free_electrons_eV": 2.54, "least_unscreened_plasma_energy_over_polarisations_eV": 2.41, "polarisation_of_plasmon_and_onset": "along c", "lowest_plasmon_eV": 10.83, "interband_onset_eV": null, "reflectance_percent": {"450 nm": 56, "550 nm": 59, "633 nm": 63, "650 nm": 63}, "permittivity_at_633_nm": {"ε1": -7.3, "ε2": 23}, "interband_ε2": {"0.5 eV": 105, "0.75 eV": 64, "1 eV": 50, "1.25 eV": 37, "1.5 eV": 30, "2 eV": 22, "3 eV": 14, "5 eV": 7.4}, "plasmonic_quality_−ε1/ε2_at_633_nm": 0.31, "colour_CIELAB": {"L*": 82, "a*": 1, "b*": 3, "C*": 3}, "sunlight_absorbed_by_an_opaque_piece_percent": 37, "daylight_through_a_10_nm_film_percent": 21, "width_of_hyperbolic_range_eV": 0.0, "absorption_of_a_small_sphere_in_water_um2_per_um3": {"400 to 700 nm": 15, "700 to 1350 nm": 4.3}, "mean_interband_ε2_from_800_to_2500_nm": 52}, "ground_state": {"method": "r²SCAN", "program": "dft", "energy_above_hull_meV_per_atom": 20, "magnetic_order": "none"}, "notes_on_the_results": {"notes": ["The free electrons' plasma energy is 2.54 eV (2.4 across c and 2.8 along c). The plasmon is given for light polarised along c, where the crystal conducts best. With the transitions between bands, the lowest plasmon lies at 10.83 eV, where that polarisation's ε₁ rises through zero and ε₂, with the free electrons' part, is 0.61.", "For light polarised along c, the ε₂ of the transitions between bands is already over 1 at 0.3 eV, the lowest energy that is looked at, so no onset is given. A clear window, in which it stays under 1 just above the plasmon, is looked for only where the plasmon lies under 5 eV.", "At 633 nm, depending on the polarisation, it reflects 64% across c and 59% along c, a contrast of 5 points.", "The absorption of a small sphere of it in water has no strong, clear peak between 0.5 and 5 eV, but rises to 71 μm² per μm³ by 5 eV. The sphere's plasmon needs ε₁ near −3.5 and a small ε₂."]}, "run_times": {"this_property": ["r²SCAN single point with independent-particle optics (16 atoms, 147 k-points, 368 bands, k·p interpolation between the k-points): 5.1 min on 4 vCPUs (AMD EPYC)."]}}